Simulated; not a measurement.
{"formula": "Cr2N", "space_group": "P-31m", "property": "surface energy and work function", "of": {"face": "(0 0 0 1)", "terminations": ["N, with 2 Cr at 1.08 Å beneath it as cut", "2 Cr, with Cr at 0.10 Å beneath it as cut"]}, "method": {"name": "r²SCAN on a slab", "program": "dft", "known_error": "In our r²SCAN tests on four faces of Fe and Ni, work functions were 0.25 to 1.0 eV too low, and Fe's mean surface energy matched measurement; other magnets' are untested."}, "notes": ["The slab was started in the crystal's magnetic order, and no other was tried at the face.", "The surface stress is rough: in our test on one face of a metal, it went from 0.8 to 1.9 N/m with the mesh and the thickness.", "The moments are sizes, for each element's outermost atoms, however deep those lie. Each is within a sphere whose radius is about 0.4 of its atom's shortest bond, so a change in that bond at the face changes the value by that alone.", "The cut breaks 44.1 Cr–Cr (2.65 to 2.93 Å) and 14.7 Cr–N (1.97 Å) bonds per nm², for the two new faces together.", "The slab's two sides differ, so its energy and stress are their means, and any pair of numbers is in the order of the terminations.", "The slab is bare and stoichiometric. A learned potential (PET-OMat) chose its cut and starting positions, from which r²SCAN relaxed it, with its middle held. A reconstruction may have been missed, and no other thickness was tried.", "The remaining notes are on the crystal's structure and ground state.", "A real form can lie above another if it is made at high pressure or temperature. DFT can also misrank two forms, as r²SCAN puts rutile above anatase, and hcp Co above bcc.", "r²SCAN can give a metal moments that are too large, or that the real one lacks, and can choose the wrong order.", "r²SCAN puts the magnetic metals Cr, Fe and Co too low in energy beside many of their compounds, so this crystal's energy above the hull may be too high."], "caution": "The crystal's structure or ground state is in some doubt; see the notes after the results.", "structure": {"cell": {"a": 4.852, "c": 4.534}, "sites": [["Cr", "6k", 0.3352, 0, 0.2455], ["N", "1a", 0, 0, 0], ["N", "2d", "1/3", "2/3", 0.5]], "relaxed_in": "r²SCAN", "starting_structure": "a measured one from the Crystallography Open Database", "slab": {"atoms": 54, "thickness_A": 13.6, "surface_cell": {"a": 4.89, "b": 8.34, "gamma": 90.0}}}, "values": {"mean_surface_energy_J_per_m2": 2.21, "work_function_eV": [5.09, 5.14], "mean_tensile_surface_stress_averaged_over_directions_N_per_m": -1.1, "outer_atoms_move_out_from_slab_middle_A": [{"N": -0.2}, {"Cr": 0.03}], "moment_within_spheres_of_topmost_atoms_μB": [{"Cr": 1.88}, {"Cr": 2.79}], "their_moment_within_spheres_in_the_crystal_μB": [{"Cr": 1.99}, {"Cr": 1.99}]}, "measured": ["Measured on Cr2N (P-31m): work function 3.45 eV (film, ion-plasma coating, glow-discharge cleaned, contact potential difference).", "Measured on Cr2N (P-31m): work function 3.45 eV (film, 298 K, ion-plasma coating on steel, glow-discharge cleaned, contact potential difference)."], "ground_state": {"method": "r²SCAN", "program": "dft", "energy_above_hull_meV_per_atom": 138, "magnetic_order": "antiferromagnetic"}, "notes_on_the_results": {"notes": ["Another cut of this face gives 2.3 J/m².", "The remaining notes are on the crystal's structure and ground state.", "Another structure of this formula, one built by analogy with a form of Mn₂N, in space group Pbcn, lies 11 meV per atom below the crystal.", "In its magnetic order, a distortion strains the crystal by up to 1.1% and shifts atoms by up to 0.08 Å, which is averaged out in the structure that is given."]}, "run_times": {"this_property": ["The learned potential PET-OMat, first guess at the structure, which DFT may not use (18 atoms): 8 s on 4 vCPUs (AMD EPYC).", "The learned potential PET-OMat, screening and relaxations of candidate slabs, 4 runs: from 42 s (at most 96 atoms, 1 face) to 3.4 min (at most 96 atoms, 10 faces) on 16 vCPUs, summing to 7.8 min.", "r²SCAN relaxation in a fixed cell, 6 runs (spin-polarised, cell with vacuum): from 19 min (36 atoms, 64 k-points, 9 steps) to 2.2 h (90 atoms, 18 k-points, 7 steps) on 16 vCPUs (AMD EPYC), summing to 6.0 h.", "r²SCAN single point, 3 runs (spin-polarised, cell with vacuum): from 12 min (72 atoms, 72 k-points) to 51 min (90 atoms, 45 k-points) on 32 vCPUs, summing to 1.7 h.", "r²SCAN single point, 7 runs (spin-polarised): from 59 s (18 atoms, 1,260 k-points) to 33 min (36 atoms, 144 k-points, cell with vacuum) on 16 vCPUs (AMD EPYC), summing to 66 min.", "Together these used 172 vCPU-hours.", "These runs were for 6 cuts of its faces together."]}}